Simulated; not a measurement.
{"formula": "Sr2Ir4Ge3Sb", "space_group": "P-4m2", "property": "plasma frequency and Fermi velocity", "method": {"name": "r²SCAN", "program": "The DFT code and BoltzTraP2 26.3.1", "known_error": "In our tests on 28 metals, its plasma frequencies missed the measured ones by 13% in the median and were mostly too high, most of all in the magnets Fe and FeSn, at 1.7 and 2.6 times the measured."}, "notes": ["BoltzTraP2 interpolated the bands from 270 irreducible k-points. The sums over the Fermi surface are at 300 K, without spin–orbit coupling. The plasma frequency is Drude's, unscreened. All electrons are taken to have one mean free path λ, which isn't calculated. Correlations that make electrons heavier are left out."], "structure": {"cell": {"a": 4.358, "c": 10.303}, "sites": [["Sr", "2g", 0, 0.5, 0.2445], ["Ir", "1a", 0, 0, 0], ["Ir", "1b", 0.5, 0.5, 0], ["Ir", "2g", 0, 0.5, 0.6331], ["Ge", "1c", 0.5, 0.5, 0.5], ["Ge", "2g", 0, 0.5, 0.8765], ["Sb", "1d", 0, 0, 0.5]], "relaxed_in": "r²SCAN", "starting_structure": "a calculated one from the Alexandria database"}, "values": {"plasma_frequency_eV": 3.54, "rms_fermi_velocity_1e5_m_per_s": 4.59, "resistivity_times_mean_free_path_1e-16_ohm_m2": 19.3, "lowest_plasma_frequency_eV": 1.98, "highest_plasma_frequency_eV": 4.1, "resistivity_times_mean_free_path_along_best_axis_1e-16_ohm_m2": 14.6, "resistivity_times_mean_free_path_along_worst_axis_1e-16_ohm_m2": 53.1}, "ground_state": {"method": "r²SCAN", "program": "dft", "energy_above_hull_meV_per_atom": 72, "magnetic_order": "none"}, "notes_on_the_results": {"notes": ["The plasma frequency is 4.10 eV in the ab plane and 1.98 along c, with a root mean square of 3.54. On their own k-mesh, these sums have 0.45 states per eV and atom at the Fermi level.", "The resistivity times λ is 14.6 × 10⁻¹⁶ Ω m² in the ab plane and 53.1 along c, with a harmonic mean of 19.3."]}, "run_times": {"this_property": ["r²SCAN single point with band energies (10 atoms, 256 k-points, bands at 50 k-points): 24 s on 4 vCPUs (AMD EPYC).", "r²SCAN single point with band energies, 4 runs (10 atoms, 256 k-points): from 15 s (bands at 115 k-points) to 34 s (bands at 320 k-points) on 16 vCPUs (AMD EPYC), summing to 1.7 min.", "BoltzTraP2, band interpolation and Boltzmann transport, 3 runs (10 atoms, 7 bands): from 4 s (50 irreducible k-points) to 6 s (270 irreducible k-points) on 4 vCPUs (AMD EPYC), summing to 15 s.", "Together these used 30 vCPU-minutes."]}}